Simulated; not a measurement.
{"formula": "LiPbInCl6", "space_group": "P-31c", "property": "orbital make-up of the electronic states", "method": {"name": "r²SCAN+rVV10, with Löwdin's projections of the states", "program": "our DFT code", "known_error": "In our tests on 61 crystals, our DFT code and VASP agreed within 0.05 eV on a centre and 1 point on a share nine times in ten, but another choice of orbitals often changes a share by 10 to 60% of itself, and typically moves a centre by 0.1 eV, or by 0.3 for an early metal's d and 0.7 for a metal's p."}, "notes": ["Our DFT code projects the states on free atoms' orbitals, made orthogonal by Löwdin's method, and our own script averages over energy, so counts and shares are approximate.", "A shell's centre is the mean energy of the middle 80% of its filled states, over all its element's atoms, and its marks are the means around their 10% and 90% points. Its count includes its share of the bonds, so a formally empty shell has one too.", "Energies are from the valence-band top, and states are counted down to −17 eV. A shell may have gaps between its marks, so its centre is a mean and needn't be a level. Weight in a distant band can pull a mark far out, and the centre too.", "The shares of the highest filled and the lowest empty state are means over any states that are degenerate with them. Those within 0.3 eV can differ, since a flatter band nearby can outweigh that state.", "The rest of the states lies in shells that aren't named, such as most elements' outer s, or in no orbital, as between the atoms. Most metals' empty p shells aren't projected on, so their neighbours' counts and shares take in part of that weight.", "These states are calculated without spin–orbit coupling, which would split In 5p and Pb 6p.", "The remaining notes are on the crystal's structure and ground state.", "Without spin–orbit coupling, the gap in r²SCAN+rVV10 of a halide of Tl or Pb is typically about 10% too narrow.", "With spin–orbit coupling a gap in r²SCAN+rVV10 is usually too narrow, so it needn't be nearer the real one than the gap without."], "structure": {"cell": {"a": 6.535, "c": 12.336}, "sites": [["Li", "2c", "1/3", "2/3", 0.25], ["Pb", "2b", 0, 0, 0], ["In", "2d", "2/3", "1/3", 0.25], ["Cl", "12i", 0.0016, 0.3643, 0.6337]], "relaxed_in": "r²SCAN+rVV10", "starting_structure": "a calculated one from the Alexandria database"}, "values": {"filled_shells": {"Pb 6s": {"electrons_per_atom": 2.0, "centre_eV": -5.85, "lower_mark_eV": -7.3, "upper_mark_eV": -0.4}, "Pb 6p": {"electrons_per_atom": 1.2, "centre_eV": null, "lower_mark_eV": null, "upper_mark_eV": -1.7}, "In 5s": {"electrons_per_atom": 0.8, "centre_eV": -6.42, "lower_mark_eV": -14.6, "upper_mark_eV": -4.5}, "In 5p": {"electrons_per_atom": 1.4, "centre_eV": null, "lower_mark_eV": null, "upper_mark_eV": -2.3}, "Cl 3p": {"electrons_per_atom": 5.5, "centre_eV": -1.76, "lower_mark_eV": -3.6, "upper_mark_eV": -0.7}}, "shares_within_0.3_eV_of_the_valence_band_top_percent": {"Cl 3p": 80, "Pb 6s": 17, "In 5p": 1, "the rest": 1}, "shares_within_0.3_eV_of_the_conduction_band_bottom_percent": {"In 5s": 39, "Cl 3p": 26, "Pb 6p": 23, "the rest": 11}, "shares_of_the_highest_filled_state_percent": {"Cl 3p": 80, "Pb 6s": 19, "the rest": 1}, "shares_of_the_lowest_empty_state_percent": {"In 5s": 37, "Pb 6p": 28, "Cl 3p": 24, "the rest": 11}}, "ground_state": {"method": "r²SCAN+rVV10", "program": "our DFT code", "energy_above_hull_meV_per_atom": 20, "magnetic_order": "none"}, "notes_on_the_results": {"notes": ["Part of Pb 6p lies far down, among the s bands, which pull its lower mark down to −14.2 eV, and can pull its centre too, which comes out at −4.20 eV, so neither is given as a value.", "Part of In 5p lies far down, among the s bands, which pull its lower mark down to −14.2 eV, and can pull its centre too, which comes out at −7.41 eV, so neither is given as a value."]}, "run_times": {"this_property": ["Our DFT code, r²SCAN+rVV10 single point with density of states (18 atoms, 75 k-points, 500-point k-mesh for the density of states): 14 s on 16 vCPUs (AMD EPYC)."]}}